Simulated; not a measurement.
{"formula": "AlOCl", "space_group": "Pca2_1", "property": "electric field gradients and quadrupole couplings", "method": {"name": "r²SCAN+rVV10", "program": "dft", "known_error": "In our tests on 74 crystals, 83 quadrupole couplings of various elements lay typically 10% from the measured ones, and within 25% four times in five, though small ones can be far off."}, "notes": ["The gradients are for atoms at rest. Vzz is the tensor's principal value of largest size. A coupling is the size of eQVzz/h, for the isotope's tabulated quadrupole moment Q (Stone, IAEA, INDC(NDS)-0833, 2021).", "The remaining notes are on the crystal's structure and ground state.", "The gap in r²SCAN+rVV10 is typically 20 to 30% too narrow, by our tests."], "structure": {"cell": {"a": 5.491, "b": 8.154, "c": 4.918}, "sites": [["Al", "4a", 0.0884, 0.0986, 0], ["O", "4a", 0.1266, 0.0405, 0.3472], ["Cl", "4a", 0.006, 0.6637, 0.3947]], "relaxed_in": "r²SCAN+rVV10", "starting_structure": "a calculated one from the Materials Cloud three-dimensional crystals database, as copied in the data set Massive Atomic Diversity"}, "values": {"sites": {"Al": {"Vzz_1e21_V_per_m2": -1.99, "asymmetry": 0.32, "isotope": "27Al", "quadrupole_coupling_size_MHz": 7.07, "highest_NQR_line_MHz": 2.08}, "O": {"Vzz_1e21_V_per_m2": -5.68, "asymmetry": 0.08, "isotope": "17O", "quadrupole_coupling_size_MHz": 3.52, "highest_NQR_line_MHz": 1.05}, "Cl": {"Vzz_1e21_V_per_m2": 12.1, "asymmetry": 0.18, "Vzz_axis": "towards a neighbouring Al", "isotope": "35Cl", "quadrupole_coupling_size_MHz": 23.9, "highest_NQR_line_MHz": 12.0}}}, "ground_state": {"method": "r²SCAN+rVV10", "program": "dft", "energy_above_hull_meV_per_atom": 40, "magnetic_order": "none"}, "notes_on_the_results": {"notes": ["By Löwdin's projections, Cl's p orbital along the axis of Vzz holds 1.68 electrons, and the two across it 1.87 each on average. These counts move charge from anions to cations, so they compare only between sites with like neighbours, and to about 0.03 electron. In our tests an imbalance of under 0.2 electron followed the gradient poorly.", "The remaining notes are on the crystal's structure and ground state.", "Another structure of this formula, one from the Materials Project in space group Pmmn, lies 35 meV per atom below the crystal."]}, "run_times": {"this_property": ["r²SCAN+rVV10 single point with electric field gradients (12 atoms, 180 k-points): 23 s on 4 vCPUs (AMD EPYC).", "r²SCAN+rVV10 single point (12 atoms, 180 k-points): 33 s on 4 vCPUs (AMD EPYC).", "Together these used 3.7 vCPU-minutes."]}}